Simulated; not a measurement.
{"formula": "Li6Eu2P5", "space_group": "I4/mmm", "property": "optical response and colour of a metal", "method": {"name": "r²SCAN", "program": "dft", "known_error": "In our tests on 21 metals, its reflectance near 633 nm missed the measured one by 4 percentage points in the median, but by 19 to 28 in copper, TiN and AuAl₂, and in an earlier test by 38 in VN."}, "notes": ["The spectrum is that of independent particles, without local fields or spin–orbit coupling. The free electrons' damping isn't calculated, but taken as 0.1 eV. The transitions between bands are smeared by 0.1 eV, and their lifetimes, which would smooth peaks and dips, are left out.", "A reflectance is a flat surface's at normal incidence, and the colour is that of its mirror reflection in daylight. They and ε are means over polarisations. The film is free-standing and has that mean ε, and the sunlight is AM1.5G. The sphere is far smaller than the wavelength, and a value for a range is a mean over photon energy.", "These are the figures of the magnetic order that is given, and can change much with that order. The plasma energy and colour can be far off if the moments are false. r²SCAN misplaces the f levels of Eu, so the transitions from or to them are unreliable.", "The lowest plasmon is taken as the first energy at which ε₁ rises through zero with an ε₂ under 2, or under 5 if that zero is sharp. The strongest peak of energy loss can lie far higher. Over 8 eV ε₁ often grazes zero, so the plasmon can be many eV wide, and another zero could have counted. Its energy hasn't been tested against measurement.", "The remaining notes are on the crystal's structure and ground state.", "r²SCAN puts Eu's filled 4f levels too high, which narrows the gap of a compound of divalent Eu or closes it, and its volume can be 5% too small. It also binds trivalent Eu too weakly, by about 0.6 eV for each Eu atom beyond its usual error, in our test against measurement.", "r²SCAN can choose the wrong magnetic order in a metal."], "caution": "The crystal's structure or ground state is in some doubt; see the notes after the results.", "values": {"unscreened_plasma_energy_of_free_electrons_eV": 1.48, "least_unscreened_plasma_energy_over_polarisations_eV": 1.06, "polarisation_of_plasmon_and_onset": "across c", "lowest_plasmon_eV": 15.25, "interband_onset_eV": null, "reflectance_percent": {"450 nm": 33, "550 nm": 27, "633 nm": 25, "650 nm": 25}, "permittivity_at_633_nm": {"ε1": 8.0, "ε2": 3.4}, "interband_ε2": {"0.5 eV": 11, "0.75 eV": 5.7, "1 eV": 7.1, "1.25 eV": 4.3, "1.5 eV": 3.7, "2 eV": 3.5, "3 eV": 7.8, "5 eV": 8.4}, "colour_CIELAB": {"L*": 59, "a*": 0, "b*": -8, "C*": 8}, "sunlight_absorbed_by_an_opaque_piece_percent": 72, "daylight_through_a_10_nm_film_percent": 58, "width_of_hyperbolic_range_eV": 0.0, "absorption_of_a_small_sphere_in_water_um2_per_um3": {"400 to 700 nm": 8.1, "700 to 1350 nm": 6.3}, "mean_interband_ε2_from_800_to_2500_nm": 6.1}, "structure": {"cell": {"a": 4.134, "c": 26.373}, "sites": [["Li", "4d", 0, 0.5, 0.25], ["Li", "8g", 0, 0.5, 0.0489], ["Eu", "4e", 0, 0, 0.1446], ["P", "2a", 0, 0, 0], ["P", "4e", 0, 0, 0.3057], ["P", "4e", 0, 0, 0.3899]], "relaxed_in": "r²SCAN", "starting_structure": "a guess, made by putting other elements into another crystal's structure, and relaxing or resizing it with learned potentials"}, "ground_state": {"method": "r²SCAN", "program": "dft", "energy_above_hull_meV_per_atom": 0, "magnetic_order": "ferromagnetic", "kind_of_order_is_decided_in_this_method": false}, "notes_on_the_results": {"notes": ["The free electrons' plasma energy is 1.48 eV (1.6 across c and 1.1 along c). The plasmon is given for light polarised across c, where the crystal conducts best. That polarisation's ε₁ first rises through zero at 0.62 eV, but with an ε₂ of 10 that is too damped to count as a plasmon. The lowest zero that is sharp, or has little loss, is the plasmon at 15.25 eV.", "Up to 8 eV, the mean ε₂ of the transitions between bands has local peaks of 8.5 at 2.8 eV and 9.2 at 5.7 eV. For light polarised across c, the ε₂ of the transitions between bands is already over 1 at 0.3 eV, the lowest energy that is looked at, so no onset is given. A clear window, in which it stays under 1 just above the plasmon, is looked for only where the plasmon lies under 5 eV.", "At 633 nm, depending on the polarisation, it reflects 22% across c and 31% along c, a contrast of 8 points by the unrounded values.", "Between 0.5 and 5 eV, a small sphere of it in water absorbs with its most prominent peak at 1.24 eV, where its cross-section for each volume is 11 μm² per μm³ and ε is 0.66 + 5.1i for the polarisation that absorbs most. By 5 eV that cross-section has risen further, to 41. The sphere's plasmon needs ε₁ near −3.5 and a small ε₂.", "From 5.72 eV to 7.04 eV, ε₁ is negative for one polarisation and positive for another, and that is the widest of several such stretches. But to count as hyperbolic it has to be larger in size than ε₂ in both, and no such range is 0.05 eV wide. Within that stretch it comes nearest at 6.04 eV, where ε is 1.5 + 6.8i across c and −6.1 + 9.2i along c.", "The remaining notes are on the crystal's structure and ground state.", "The magnetic order is undecided, since the lowest states are too close to rank with confidence."]}, "run_times": {"this_property": ["r²SCAN single point with independent-particle optics (13 atoms, 400 k-points, 100-point k-mesh for the optics, 137 bands, k·p interpolation between the k-points, spin-polarised): 30 s on 16 vCPUs (AMD EPYC)."]}}